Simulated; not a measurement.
{"formula": "CdGaAsS", "space_group": "R3m", "property": "spin–orbit splittings at the band edges", "method": {"name": "r²SCAN with spin–orbit coupling", "program": "dft", "known_error": "In our tests on 11 semiconductors with no atom heavier than tellurium, r²SCAN's split-off energies were typically 5% under the measured ones (in Carrier and Wei, arXiv:cond-mat/0403409), while its gaps are usually too narrow, and its spin splittings have had only one test against measurement (Sakano et al., arXiv:1205.3005)."}, "notes": ["The bands, and so the gap, were made self-consistent with spin–orbit coupling, with no atom moved."], "structure": {"cell": {"a": 4.05, "c": 20.21}, "sites": [["Cd", "3a", 0, 0, 0], ["Ga", "3a", 0, 0, 0.4997], ["As", "3a", 0, 0, 0.8709], ["S", "3a", 0, 0, 0.3843]], "relaxed_in": "r²SCAN", "starting_structure": "a calculated one, made by putting other elements into a structure from the Materials Project or the Crystallography Open Database and relaxing it with the learned potential PET-OMat"}, "values": {"r²SCAN_gap_without_the_coupling_eV": 1.0, "r²SCAN_gap_with_the_coupling_eV": 0.91, "valence_top_at": "Γ", "conduction_bottom_at": "Γ", "valence_spin_splitting_meV": 0, "valence_spin_splitting_coefficient_α_eV_Å": "under 0.05", "conduction_spin_splitting_meV": 0, "conduction_spin_splitting_coefficient_α_eV_Å": "under 0.05"}, "ground_state": {"method": "r²SCAN", "program": "dft", "energy_above_hull_meV_per_atom": 12, "magnetic_order": "none"}, "notes_on_the_results": {"notes": ["Without the coupling, neither edge is a threefold level that lies clear of the other bands, so no split-off energy is given.", "Spins at the valence edge: the band's two branches lie within 1 meV of each other. Near Γ they have no splitting that is linear in k, or one with a coefficient under 0.05 eV Å.", "Spins at the conduction edge: the band's two branches lie within 1 meV of each other. Near Γ they have no splitting that is linear in k, or one with a coefficient under 0.05 eV Å.", "The remaining notes are on the crystal's structure and ground state.", "At its size, the gap in r²SCAN is typically 20 to 40% too narrow, by our tests, and can be under half the real one."]}, "run_times": {"this_property": ["r²SCAN+SOC single point with band energies (4 atoms, 108 k-points, with a search for the band edges): 23 s on 16 vCPUs (AMD EPYC)."]}}